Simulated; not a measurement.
{"formula": "Rb3Nb2AsSe11", "space_group": "Cc", "property": "the gap and the moments in a hybrid functional", "method": {"name": "a hybrid functional, starting from the crystal as relaxed in r²SCAN+rVV10", "program": "dft", "settings": {"hybrid": "r2SCAN0"}, "run_in": "r²SCAN0", "as_run": ["The DFT code calculated the crystal as relaxed in r²SCAN+rVV10, with no atom moved, in r²SCAN0, which has 25% exact exchange at every range, with the rest of exchange and correlation from r²SCAN."], "in_general": "Bands and any moments are made self-consistent in the hybrid from the ground state's magnetic order, with atoms held and without spin–orbit coupling. The less a crystal screens, the more exact exchange it needs. In our tests against 125 nonmagnetic solids' measured gaps, HSE06 was mostly nearer where PBE0 gave under 5 eV, which averaged 0.5 too wide. PBE0 was nearer above. Beyond 6.5 eV both fell short. The DFT code gives the levels and the moments, and our own scripts find the band edges among them."}, "notes": ["The DFT code calculated the crystal as relaxed in r²SCAN+rVV10, with no atom moved, in r²SCAN0, which has 25% exact exchange at every range, with the rest of exchange and correlation from r²SCAN."], "values": {"band_gap_by_r²SCAN0_in_eV": 2.78}, "structure": {"cell": {"a": 15.099, "b": 13.216, "c": 10.045, "beta": 99.97}, "sites": [["Rb", "4a", 0, 0.0676, 0], ["Rb", "4a", 0.1114, 0.4211, 0.7562], ["Rb", "4a", 0.2482, 0.0783, 0.6703], ["Nb", "4a", 0.1993, 0.2283, 0.2735], ["Nb", "4a", 0.3822, 0.2957, 0.0871], ["As", "4a", 0.4641, 0.1577, 0.8219], ["Se", "4a", 0.0334, 0.168, 0.6738], ["Se", "4a", 0.0882, 0.3101, 0.0775], ["Se", "4a", 0.1176, 0.343, 0.4311], ["Se", "4a", 0.1298, 0.0792, 0.3315], ["Se", "4a", 0.2028, 0.2056, 0.0145], ["Se", "4a", 0.296, 0.4635, 0.0263], ["Se", "4a", 0.3052, 0.4059, 0.2493], ["Se", "4a", 0.3307, 0.2514, 0.4792], ["Se", "4a", 0.3679, 0.1613, 0.2927], ["Se", "4a", 0.3948, 0.3198, 0.8294], ["Se", "4a", 0.3943, 0.1, 0.0102]], "relaxed_in": "r²SCAN+rVV10", "starting_structure": "a measured one from the Crystallography Open Database"}, "notes_on_the_results": {"notes": ["Band gap (r²SCAN0): 2.78 eV, indirect, from Γ to a point near k = (0.88, 0.06, −0.54). The least direct gap is 2.85 eV, at a point near k = (0.67, 0, 0.42). r²SCAN+rVV10's own gap is 1.43 eV, and its least direct gap is 1.50 eV. Here k is in the reciprocal axes of the conventional cell."]}, "run_times": {"this_calculation": ["r²SCAN0 single point with band energies (34 atoms, 8 k-points, bands at 5 k-points): 2.2 min on 32 vCPUs (AMD EPYC)."]}}